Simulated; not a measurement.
{"material": "amorphous Si₉₁Ge₉ oxide", "family": "silicate glasses and oxynitrides", "design": {"base": "Si", "second": "Ge", "second_percent": 9, "third": null, "third_percent": 0, "fourth": null, "fourth_percent": 0, "nitrogen": 0}, "nominal_atomic_percent": {"Ge": 3.0, "O": 66.67, "Si": 30.33}, "method": "One cell of this glass, which learned potentials quenched from the melt and DFT then relaxed. One cell's values scatter about the glass's. Springs kept the hot anions from pairing. So fast a quench leaves more disorder than a real glass has, and the composition may really crystallise or unmix. VASP then calculated the cells in r²SCAN+rVV10 at one k-point, without spin. A cell counts as relaxed if no force is over 0.15 eV/Å. A learned potential proposes how the ions follow a strain or a field, and directions in which it slides are pinned. That can leave one cell's modulus a fifth too high. The moduli are Voigt's averages, an upper bound. Neighbours are counted within 1.32 times the cation's usual distance to its three nearest anions, and their means are over the cations. The mean bond length averages each kind of bond's median. The formation energy is from the elements' crystals and molecules, whose runs had their own cutoff and k-meshes, with no correction. The electrons' responses are plain r²SCAN's. The spectrum is of independent electrons on a finer mesh, with the empty bands raised by HSE06's shift. Tauc's line is fitted where α is 30,000 to 100,000 per cm, and no gap is given where it ends well below the cells' lowest transitions. The index is at 633 nm, from ε∞ in a finite field, with that spectrum's dispersion.", "check_against_measurements": {"summary": "Against measurements on dense films and bulk glasses of oxides and oxynitrides, this method's mean error, and its root-mean-square error in a change, were: density 1% low and 5% (45 cases); Young's modulus 18% low and 21% (29 cases); index 1% high and 3% (34 cases); dielectric constant κ 3% low and 37% (76 cases); Tauc gap 13% low and 23% (31 cases, and 1 with no value). Over amorphous materials of all sorts, they were 1% high and 2% for 50 bond lengths, and 1% high and 13% for 53 coordination numbers. No formation energy or thermal conductivity was compared.", "properties": {"density": {"bar": "met", "least_change_taken_as_resolved": "12%"}, "Young's modulus": {"bar": "missed, with an error in a change of 21% (23% among films), against a bar of 11% and 64% for predicting no change", "least_change_taken_as_resolved": "26%"}, "refractive index": {"bar": "missed, with an error in a change of 4.1% among films, against a bar of 3.5% and 19% for predicting no change", "least_change_taken_as_resolved": "7%"}, "dielectric constant κ": {"bar": "missed, with an error in a change of 37% (45% among films), against a bar of 15% and 90% for predicting no change", "least_change_taken_as_resolved": "45%"}, "Tauc gap": {"bar": "missed, with an error in a change of 23%, against a bar of 9% and 39% for predicting no change", "least_change_taken_as_resolved": "26%"}, "mean bond length": {"bar": "missed, with an error in a change of 2.7% among films, against a bar of 2% and 22% for predicting no change", "least_change_taken_as_resolved": "4%"}, "mean coordination number": {"bar": "missed, with an error in a change of 13% (15% among films), against a bar of 10% and 69% for predicting no change", "least_change_taken_as_resolved": "17%"}}}, "atoms_in_the_cell": {"Ge": 3, "O": 66, "Si": 30}, "density_g_per_cm3": 2.269, "youngs_modulus_gpa": 64.027, "mean_coordination": 4.0, "mean_bond_length_angstrom": 1.634, "formation_energy_ev_per_atom": -2.848, "static_dielectric_constant": 3.754, "refractive_index": 1.456, "tauc_gap_ev": 6.914, "bulk_modulus_gpa": 38.772, "shear_modulus_gpa": 26.138, "electronic_dielectric_constant": 2.097, "hse06_gap_between_levels_at_gamma_ev": 6.916, "failures": [], "structure_from_the_learned_potential": {"cubic_cell_side_angstrom": 11.6, "positions_angstrom": {"Ge": [[5.05, 2.923, 5.095], [9.95, 3.346, 6.866], [2.467, 5.493, 10.213]], "O": [[0.26, 6.692, 1.543], [9.263, 4.451, 3.556], [0.22, 1.163, 9.471], [11.392, 3.145, 7.805], [6.86, 8.963, 9.684], [7.939, 9.488, 6.126], [0.765, 8.041, 3.705], [8.731, 8.938, 3.672], [5.279, 6.836, 4.245], [8.086, 10.907, 10.928], [5.635, 1.597, 4.106], [2.22, 5.038, 1.739], [3.471, 11.451, 5.767], [0.717, 5.602, 10.057], [10.902, 7.142, 8.377], [1.674, 2.158, 11.489], [8.134, 2.19, 4.305], [7.956, 6.907, 8.328], [2.125, 2.875, 9.039], [3.511, 2.493, 5.786], [0.74, 11.471, 0.105], [2.737, 6.569, 4.782], [7.687, 10.985, 8.26], [3.821, 8.855, 5.497], [3.215, 4.136, 11.019], [4.506, 6.715, 6.761], [9.712, 5.086, 9.379], [2.696, 7.637, 2.064], [10.503, 9.869, 10.965], [0.491, 6.732, 6.062], [3.308, 5.349, 8.683], [4.161, 1.049, 7.932], [6.891, 5.082, 2.779], [9.327, 5.005, 6.853], [8.569, 2.404, 7.415], [3.067, 6.674, 11.355], [8.865, 6.213, 1.51], [7.101, 0.375, 5.889], [3.112, 10.104, 7.901], [8.753, 3.639, 1.184], [10.629, 1.962, 0.114], [5.664, 11.352, 9.846], [10.479, 2.873, 5.289], [4.14, 1.75, 10.427], [1.601, 1.246, 7.123], [5.542, 10.144, 6.955], [9.426, 10.759, 1.682], [10.197, 7.021, 10.94], [0.602, 5.385, 3.77], [7.487, 11.407, 3.305], [0.773, 9.186, 1.121], [10.298, 8.548, 6.071], [6.334, 2.068, 8.839], [7.29, 4.426, 8.455], [4.762, 4.291, 4.081], [0.862, 8.961, 7.503], [6.182, 3.227, 6.397], [1.41, 9.496, 10.051], [2.919, 7.765, 8.751], [11.357, 4.107, 1.47], [7.507, 6.675, 10.86], [4.668, 5.886, 1.865], [10.241, 2.128, 2.742], [8.546, 8.622, 0.593], [5.411, 6.889, 9.203], [9.749, 10.849, 4.562]], "Si": [[7.066, 2.987, 7.737], [8.862, 10.529, 3.177], [3.987, 10.108, 6.515], [2.829, 2.681, 10.5], [6.912, 7.367, 9.511], [8.563, 5.4, 8.251], [5.416, 5.528, 3.257], [5.076, 1.143, 9.254], [7.077, 10.562, 9.702], [9.251, 9.377, 5.194], [1.102, 7.971, 2.1], [2.045, 9.113, 8.599], [9.146, 10.068, 0.228], [9.539, 2.898, 3.99], [10.853, 6.205, 9.707], [0.483, 9.941, 11.321], [3.161, 1.175, 6.66], [4.101, 7.264, 5.289], [7.067, 10.652, 6.802], [0.665, 5.233, 2.143], [4.086, 6.714, 8.308], [1.138, 6.692, 4.59], [10.236, 2.942, 1.331], [7.101, 0.96, 4.381], [8.39, 4.866, 2.241], [11.405, 7.843, 7.013], [3.208, 6.273, 1.332], [8.797, 7.092, 0.17], [0.898, 2.094, 8.316], [0.372, 1.295, 11.092]]}}, "structure_relaxed_by_dft": {"cubic_cell_side_angstrom": 11.57, "positions_angstrom": {"Ge": [[5.022, 2.933, 5.075], [9.927, 3.342, 6.856], [2.467, 5.469, 10.176]], "O": [[0.256, 6.664, 1.539], [9.26, 4.442, 3.558], [0.225, 1.15, 9.446], [11.363, 3.16, 7.807], [6.858, 8.945, 9.658], [7.926, 9.472, 6.106], [0.75, 8.001, 3.709], [8.714, 8.919, 3.649], [5.275, 6.847, 4.217], [8.062, 10.9, 10.906], [5.614, 1.619, 4.072], [2.221, 5.022, 1.726], [3.465, 11.425, 5.747], [0.715, 5.563, 10.031], [10.874, 7.127, 8.364], [1.649, 2.174, 11.472], [8.117, 2.196, 4.305], [7.94, 6.903, 8.304], [2.121, 2.875, 9.027], [3.486, 2.504, 5.773], [0.749, 11.437, 0.109], [2.733, 6.536, 4.766], [7.674, 10.972, 8.236], [3.796, 8.828, 5.488], [3.23, 4.129, 11.0], [4.514, 6.687, 6.732], [9.679, 5.064, 9.355], [2.685, 7.62, 2.059], [10.474, 9.856, 10.915], [0.491, 6.686, 6.061], [3.309, 5.31, 8.645], [4.138, 1.046, 7.913], [6.88, 5.065, 2.791], [9.302, 5.002, 6.824], [8.542, 2.398, 7.394], [3.051, 6.668, 11.31], [8.852, 6.203, 1.523], [7.053, 0.384, 5.87], [3.111, 10.079, 7.894], [8.72, 3.624, 1.193], [10.578, 1.935, 0.107], [5.64, 11.312, 9.816], [10.474, 2.854, 5.288], [4.119, 1.729, 10.417], [1.584, 1.243, 7.103], [5.53, 10.106, 6.945], [9.425, 10.75, 1.675], [10.176, 7.0, 10.919], [0.595, 5.34, 3.761], [7.471, 11.39, 3.29], [0.745, 9.156, 1.124], [10.275, 8.514, 6.048], [6.311, 2.058, 8.817], [7.26, 4.424, 8.43], [4.731, 4.311, 4.073], [0.864, 8.938, 7.473], [6.157, 3.23, 6.377], [1.408, 9.452, 10.027], [2.902, 7.721, 8.708], [11.327, 4.082, 1.446], [7.49, 6.654, 10.841], [4.67, 5.88, 1.84], [10.222, 2.113, 2.739], [8.531, 8.612, 0.596], [5.397, 6.87, 9.184], [9.735, 10.83, 4.552]], "Si": [[7.039, 2.981, 7.718], [8.848, 10.515, 3.165], [3.975, 10.083, 6.5], [2.823, 2.676, 10.491], [6.897, 7.35, 9.491], [8.536, 5.393, 8.223], [5.405, 5.531, 3.24], [5.052, 1.137, 9.236], [7.062, 10.542, 9.677], [9.236, 9.351, 5.174], [1.089, 7.947, 2.103], [2.042, 9.08, 8.574], [9.126, 10.058, 0.225], [9.53, 2.886, 3.99], [10.825, 6.179, 9.684], [0.482, 9.911, 11.29], [3.143, 1.18, 6.639], [4.094, 7.242, 5.267], [7.048, 10.63, 6.782], [0.664, 5.201, 2.132], [4.084, 6.679, 8.276], [1.13, 6.644, 4.585], [10.201, 2.92, 1.322], [7.073, 0.974, 4.362], [8.375, 4.854, 2.25], [11.378, 7.813, 6.995], [3.204, 6.263, 1.317], [8.779, 7.078, 0.18], [0.896, 2.097, 8.299], [0.365, 1.288, 11.065]]}}, "run_times": ["melt and quench on the learned potential PET-MAD-S 1.6, 4 runs (99 atoms): 3,213 to 8,505 s each on 4 vCPUs (AMD EPYC, Intel Xeon).", "r²SCAN+rVV10 relaxation in VASP, 6 runs (99 atoms): 401 to 1,337 s each on 16 vCPUs (AMD EPYC, Intel Xeon).", "r²SCAN response to a field in VASP, 4 runs (99 atoms): 747 to 1,928 s each on 16 vCPUs (AMD EPYC, Intel Xeon).", "r²SCAN response to a field in VASP (again, by damped steps, as the Born charges had missed their sum rule), 2 runs (99 atoms): 2,657 to 3,435 s each on 16 vCPUs (AMD EPYC).", "r²SCAN+rVV10 force constants in VASP, 4 runs (99 atoms): 870 to 1,631 s each on 16 vCPUs (AMD EPYC, Intel Xeon).", "r²SCAN+rVV10 elastic constants in VASP, 6 runs (99 atoms): 1,456 to 2,350 s each on 16 vCPUs (AMD EPYC, Intel Xeon).", "HSE06 levels in VASP, 4 runs (99 atoms): 140 to 197 s each on 16 vCPUs (AMD EPYC, Intel Xeon).", "r²SCAN optical spectrum in VASP, 4 runs (99 atoms): 503 to 664 s each on 16 vCPUs (AMD EPYC, Intel Xeon).", "melt and quench on the learned potential PET-MAD-S 1.6 (with VASP's single points, to correct its pressure), 2 runs (99 atoms): 4,852 to 5,868 s each on 4 vCPUs (AMD EPYC)."]}